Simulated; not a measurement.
{"property": "hyperfine couplings of a paramagnetic defect, as ESR and ENDOR would see them", "host": "wurtzite GaN", "formula": "GaN", "defect": "a vacancy of N", "symbol": "v_N", "charge": 0, "spin_S": "1/2", "method": "Every coupling is calculated by DFT, and not measured, in the plane-wave PAW program VASP 6.6.1 (a patched build), with the tensors as in Szász, Hornos, Marsman and Gali (Phys. Rev. B 88, 075202). Each is under its method's name: the screened hybrid HSE06; DD-PBE0, an unscreened hybrid with a share of 1/ε∞ = 0.184 of exact exchange (with ε∞ from r²SCAN in our DFT code); the meta-GGA r²SCAN; or the GGA PBEsol. With less exact exchange a trapped carrier tends to spread further. The cell has 156 sites, on r²SCAN's lattice from our DFT code, with one mean-value k-point, a cutoff of 405 eV and the PAW files Ga_d_GW and N. The starting structure and the spin came from an earlier search over sites, shapes and spins, in r²SCAN and HSE06 in our DFT code. HSE06 relaxed it at that spin, aiming at forces under 0.05 eV/Å. Each method was then made self-consistent at that one structure and spin, from HSE06's orbitals. To show the one k-point's error, which is probably smaller in the hybrids, PBEsol was also run on a 2×2×2 Monkhorst–Pack mesh. The contact term includes VASP's perturbative term for the core's polarisation at N, which VASP finds with a GGA's potential in every method. It leaves out the frozen core's polarisation at Ga. The calculation is scalar-relativistic, with no spin–orbit coupling, and so has no g shift and no orbital term. It has no vibrations either. Nuclear spins, moments and abundances are from EasySpin's table, after Stone (IAEA INDC(NDS)-0658 and 0650).", "lab_check": "For nuclei other than transition-metal guests' own, the method passed its check against 73 measured couplings of 45 centres: HSE06's median error in a coupling's size was 7%, with 65 within 30%. DD-PBE0's was 7%, r²SCAN's 10% and PBEsol's 19%. HSE06's median error in 16 measured quadrupole couplings' sizes was 8%, and 58 of 71 centres had the point group of their source's model. Signs weren't checked, and many of the measured values were read from abstracts or from others' tables. Another 8 measured centres have no finished calculation.", "known_error": "In tests in HSE06 on a few centres, the largest coupling of the atom with the most spin changed by up to 7% in a cell twice as large (5 centres, in SiC, AlN, Si₃N₄ and HfO₂), by up to 3% with a higher cutoff and finer grids (9 centres), and by under 1% when relaxed further (10). In the first two of those tests, weaker couplings changed by up to 11% and 6%. All of those were at the Γ point. For five more centres in smaller cells of InGaZnO₄, In₂O₃ and ZnO, three of them at a mean-value point, the higher cutoff and finer grids changed none by over 4%. In narrower gaps the spin reaches further, and the errors are larger: for Se⁺ in Si, in PBEsol, 512 sites on a mesh changed the nearest Si's coupling by about 20%, and a weaker one by over a factor of two. Each PAW file was tested on a few small radicals or free ions, against all-electron X2C in PySCF in the same functional, with the coupling's operator by our own code. Each isotope below has VASP's error in a for the worst test with s-like spin, and for the worst with pure p or d spin, whose a comes from polarisation alone, where there was such a test. Those errors are percentages of the all-electron HSE06 value, and a positive one lies on the side away from zero. With p or d spin, much of r²SCAN's and PBEsol's difference from HSE06 in a is this error in the core's treatment, so b and the atoms' spins compare the functionals more fairly. The field gradients weren't tested in that way. Quadrupole couplings of B, Zn, Ga, Ge and In may be somewhat off. Searching 61 defects again, with three times the random moves, found a lower state at 7 of their 183 stable charges (4%).", "definitions": "Couplings are for H = S·A·I, with the state's whole spin S, and include the sign of the isotope's magnetic moment. The isotropic part a is the contact term. The axial part b is half of the dipolar principal value of largest size, so an axial tensor has a + 2b along its axis and a − b across it. At g = 2, 28.0 MHz splits a line by 1 mT. Vzz is the electric field gradient's principal value of largest size, and η is |Vxx − Vyy|/|Vzz|. In the methods other than HSE06, b and Vzz are from the principal values whose axes lie nearest to HSE06's. An atom's spin is the net spin, in electrons, of all the space that is nearer to it than to any other atom, so a vacancy's is shared among its neighbours. The parts by angular momentum are those within its PAW sphere, which misses much of a diffuse orbital and can take in some of a neighbour's. Places are in Å from the defect's middle. They and the axes are in the Cartesian frame of the primitive cell below. A small v is a vacancy.", "structure_in_HSE06": {"in_words": "A 4-fold site of N is empty.", "atoms_as_element_x_y_z_spin": ["Ga 0.00 1.81 0.51 0.13", "Ga -1.46 -0.97 0.68 0.15", "Ga 1.47 -0.97 0.68 0.15", "Ga 0.00 0.11 -1.91 0.16"]}, "spin_on_all_atoms_by_element": {"HSE06": {"Ga": 0.65, "N": 0.35}, "DD-PBE0": {"Ga": 0.65, "N": 0.35}, "r²SCAN": {"Ga": 0.63, "N": 0.37}, "PBEsol": {"Ga": 0.62, "N": 0.38}, "PBEsol on the mesh": {"Ga": 0.62, "N": 0.38}}, "isotopes": {"⁶⁹Ga": {"I": "3/2", "γ/2π_MHz/T": 10.248, "Q_barn": 0.171, "natural_abundance_percent": 60.108, "tests_on_radicals": {"with s-like spin": {"all_electron_a_in_HSE06_MHz": 1783, "VASP's_error_percent": {"HSE06": -1, "r²SCAN": -3, "PBEsol": 0}}, "with pure p spin": {"all_electron_a_in_HSE06_MHz": -310, "VASP's_error_percent": {"HSE06": 22, "r²SCAN": 31, "PBEsol": 5}}, "VASP's_error_in_b_in_HSE06_percent": -2}}, "¹⁴N": {"I": "1", "γ/2π_MHz/T": 3.078, "Q_barn": 0.02044, "natural_abundance_percent": 99.632, "tests_on_radicals": {"with s-like spin": {"all_electron_a_in_HSE06_MHz": 127, "VASP's_error_percent": {"HSE06": 2, "r²SCAN": 13, "PBEsol": 5}}, "with pure p spin": {"all_electron_a_in_HSE06_MHz": 26.2, "VASP's_error_percent": {"HSE06": 6, "r²SCAN": 67, "PBEsol": 22}}, "VASP's_error_in_b_in_HSE06_percent": 3}}}, "about_the_shells": "No symmetry was imposed on the runs. The approximate point group has those of the crystal's operations that keep the nearby atoms within 0.07 Å (0.2 Å in a flexible network, if its bonds match), and the main spins and their couplings within 15%, in HSE06 or on a mesh if one was run. Spins and tensors are averaged over it, since the supercell and its k-point often have less symmetry than the defect. Where they split like nuclei by more than that, the group found is too low. A shell is the nuclei of one element that lie about as far from the defect's middle and whose principal values match within about 5% of the largest, by symmetry or by chance. Its values are their mean, and its place, neighbours and axis are those of one of them. Only the defect's own atoms, those with the most spin and the most strongly coupled are given, and none that lies nearly as close to the defect's image in the next cell. The values are for one frozen structure, whose spin can be gathered on fewer atoms than ESR finds. A real centre that hops or tunnels between like distortions shows their average, and one on another of the host's sites may differ.", "approximate_point_group": "Cs", "shells": [{"nucleus": "⁶⁹Ga", "count": 1, "role": "the one with the most spin in HSE06", "place_Å": "0.00 0.11 -1.91", "neighbours": "3 N at 1.95 to 1.96 Å", "spin_on_each_atom": {"HSE06": 0.158, "DD-PBE0": 0.152, "r²SCAN": 0.15, "PBEsol": 0.131, "PBEsol on the mesh": 0.145}, "spin_in_its_sphere_in_HSE06": {"s": 0.039, "p": 0.049, "d": 0.007}, "isotropic_a_MHz": {"HSE06": 766, "DD-PBE0": 752, "r²SCAN": 776, "PBEsol": 662, "PBEsol on the mesh": 785}, "axial_b_MHz": {"HSE06": 32.7, "DD-PBE0": 31.8, "r²SCAN": 32.5, "PBEsol": 26.4, "PBEsol on the mesh": 29.3}, "principal_values_in_HSE06_MHz": [831, 734, 732], "axis_of_b_in_HSE06": "0.00 0.30 0.95", "quadrupole_coupling_eQVzz/h_MHz": {"HSE06": 27.5, "DD-PBE0": 27.9, "r²SCAN": 27.2, "PBEsol": 29.6, "PBEsol on the mesh": 28.0}, "η_in_HSE06": 0.55}, {"nucleus": "⁶⁹Ga", "count": 2, "place_Å": "-1.46 -0.97 0.68", "from_the_nearest_atom_with_the_most_spin_Å": 3.16, "neighbours": "3 N at 1.95 to 2.00 Å", "spin_on_each_atom": {"HSE06": 0.146, "DD-PBE0": 0.143, "r²SCAN": 0.14, "PBEsol": 0.129, "PBEsol on the mesh": 0.131}, "spin_in_its_sphere_in_HSE06": {"s": 0.036, "p": 0.043, "d": 0.009}, "isotropic_a_MHz": {"HSE06": 711, "DD-PBE0": 710, "r²SCAN": 739, "PBEsol": 681, "PBEsol on the mesh": 684}, "axial_b_MHz": {"HSE06": 31.9, "DD-PBE0": 31.0, "r²SCAN": 31.9, "PBEsol": 26.5, "PBEsol on the mesh": 27.0}, "principal_values_in_HSE06_MHz": [774, 679, 678], "axis_of_b_in_HSE06": "0.99 0.10 -0.08", "quadrupole_coupling_eQVzz/h_MHz": {"HSE06": 25.1, "DD-PBE0": 25.2, "r²SCAN": 24.4, "PBEsol": 25.8, "PBEsol on the mesh": 25.6}, "η_in_HSE06": 0.41}, {"nucleus": "⁶⁹Ga", "count": 1, "place_Å": "0.00 1.81 0.51", "from_the_nearest_atom_with_the_most_spin_Å": 2.96, "neighbours": "3 N at 1.94 to 2.00 Å", "spin_on_each_atom": {"HSE06": 0.129, "DD-PBE0": 0.127, "r²SCAN": 0.126, "PBEsol": 0.12, "PBEsol on the mesh": 0.111}, "spin_in_its_sphere_in_HSE06": {"s": 0.033, "p": 0.039, "d": 0.007}, "isotropic_a_MHz": {"HSE06": 653, "DD-PBE0": 661, "r²SCAN": 700, "PBEsol": 675, "PBEsol on the mesh": 581}, "axial_b_MHz": {"HSE06": 28.4, "DD-PBE0": 28.0, "r²SCAN": 28.9, "PBEsol": 25.2, "PBEsol on the mesh": 23.5}, "principal_values_in_HSE06_MHz": [710, 625, 624], "axis_of_b_in_HSE06": "0.00 0.73 0.68", "quadrupole_coupling_eQVzz/h_MHz": {"HSE06": 24.6, "DD-PBE0": 24.7, "r²SCAN": 23.7, "PBEsol": 25.3, "PBEsol on the mesh": 26.0}, "η_in_HSE06": 0.61}, {"nucleus": "⁶⁹Ga", "count": 1, "place_Å": "-0.01 1.86 -4.58", "from_the_nearest_atom_with_the_most_spin_Å": 3.2, "neighbours": "4 N at 1.94 to 1.95 Å", "spin_on_each_atom": {"HSE06": 0.011, "DD-PBE0": 0.011, "r²SCAN": 0.011, "PBEsol": 0.011, "PBEsol on the mesh": 0.012}, "spin_in_its_sphere_in_HSE06": {"s": 0.003, "p": 0.006, "d": 0.001}, "isotropic_a_MHz": {"HSE06": 66.8, "DD-PBE0": 69.1, "r²SCAN": 74.5, "PBEsol": 76.2, "PBEsol on the mesh": 84.9}, "axial_b_MHz": {"HSE06": 4.32, "DD-PBE0": 4.34, "r²SCAN": 4.52, "PBEsol": 4.17, "PBEsol on the mesh": 4.13}, "principal_values_in_HSE06_MHz": [75.4, 62.5, 62.4], "axis_of_b_in_HSE06": "0.00 0.34 0.94", "quadrupole_coupling_eQVzz/h_MHz": {"HSE06": 2.94, "DD-PBE0": 2.95, "r²SCAN": 2.97, "PBEsol": 3.07, "PBEsol on the mesh": 2.99}, "η_in_HSE06": 0.41}, {"nucleus": "⁶⁹Ga", "count": 4, "place_Å": "-3.19 -3.69 0.64", "from_the_nearest_atom_with_the_most_spin_Å": 5.57, "neighbours": "4 N at 1.94 to 1.95 Å", "spin_on_each_atom": {"HSE06": 0.006, "DD-PBE0": 0.006, "r²SCAN": 0.006, "PBEsol": 0.007, "PBEsol on the mesh": 0.006}, "spin_in_its_sphere_in_HSE06": {"s": 0.003, "p": 0.003, "d": 0.001}, "isotropic_a_MHz": {"PBEsol": 66.5, "PBEsol on the mesh": 50.8}, "axial_b_MHz": {"HSE06": 1.99, "DD-PBE0": 2.0, "r²SCAN": 2.06, "PBEsol": 1.87, "PBEsol on the mesh": 1.86}, "principal_values_in_HSE06_MHz": [53.1, 47.2, 47.0], "axis_of_b_in_HSE06": "0.82 0.18 -0.54", "quadrupole_coupling_eQVzz/h_MHz": {"HSE06": -2.01, "DD-PBE0": -2.0, "r²SCAN": -2.03, "PBEsol": -2.06, "PBEsol on the mesh": -2.04}, "η_in_HSE06": 0.93}, {"nucleus": "¹⁴N", "count": 1, "place_Å": "0.00 1.91 -2.65", "from_the_nearest_atom_with_the_most_spin_Å": 1.95, "neighbours": "4 Ga at 1.94 to 1.95 Å", "spin_on_each_atom": {"HSE06": 0.068, "DD-PBE0": 0.067, "r²SCAN": 0.068, "PBEsol": 0.061, "PBEsol on the mesh": 0.065}, "spin_in_its_sphere_in_HSE06": {"s": 0.01, "p": 0.04}, "isotropic_a_MHz": {"HSE06": 31.0, "DD-PBE0": 30.6, "r²SCAN": 32.0, "PBEsol": 28.7, "PBEsol on the mesh": 30.8}, "core's_part_of_a_in_HSE06_MHz": -2.49, "axial_b_MHz": {"HSE06": 2.96, "DD-PBE0": 2.92, "r²SCAN": 3.0, "PBEsol": 2.51, "PBEsol on the mesh": 2.7}, "principal_values_in_HSE06_MHz": [36.9, 28.1, 28.0], "axis_of_b_in_HSE06": "0.00 -0.67 0.75", "quadrupole_coupling_eQVzz/h_MHz": {"HSE06": 0.16, "DD-PBE0": 0.17, "r²SCAN": 0.19, "PBEsol": 0.24, "PBEsol on the mesh": 0.2}, "η_in_HSE06": 0.89}, {"nucleus": "⁶⁹Ga", "count": 2, "place_Å": "3.19 0.00 3.24", "from_the_nearest_atom_with_the_most_spin_Å": 6.05, "neighbours": "4 N at 1.94 to 1.96 Å", "spin_on_each_atom": {"HSE06": 0.005, "DD-PBE0": 0.005, "r²SCAN": 0.005, "PBEsol": 0.006, "PBEsol on the mesh": 0.006}, "spin_in_its_sphere_in_HSE06": {"s": 0.002, "p": 0.003, "d": 0.001}, "isotropic_a_MHz": {"HSE06": 28.1, "DD-PBE0": 29.1, "r²SCAN": 31.3, "PBEsol": 32.2, "PBEsol on the mesh": 36.0}, "axial_b_MHz": {"HSE06": 2.18, "DD-PBE0": 2.21, "r²SCAN": 2.3, "PBEsol": 2.2, "PBEsol on the mesh": 2.23}, "principal_values_in_HSE06_MHz": [32.5, 26.0, 25.8], "axis_of_b_in_HSE06": "0.74 0.67 0.01", "quadrupole_coupling_eQVzz/h_MHz": {"HSE06": 3.21, "DD-PBE0": 3.16, "r²SCAN": 3.16, "PBEsol": 2.92, "PBEsol on the mesh": 2.97}, "η_in_HSE06": 0.21}, {"nucleus": "¹⁴N", "count": 2, "place_Å": "-1.59 -2.79 -0.01", "from_the_nearest_atom_with_the_most_spin_Å": 3.82, "neighbours": "4 Ga at 1.94 to 1.95 Å", "spin_on_each_atom": {"HSE06": 0.039, "DD-PBE0": 0.039, "r²SCAN": 0.04, "PBEsol": 0.037, "PBEsol on the mesh": 0.037}, "spin_in_its_sphere_in_HSE06": {"s": 0.007, "p": 0.022}, "isotropic_a_MHz": {"HSE06": 20.9, "DD-PBE0": 21.1, "r²SCAN": 22.2, "PBEsol": 22.0, "PBEsol on the mesh": 18.9}, "core's_part_of_a_in_HSE06_MHz": -1.29, "axial_b_MHz": {"HSE06": 1.68, "DD-PBE0": 1.67, "r²SCAN": 1.72, "PBEsol": 1.44, "PBEsol on the mesh": 1.54}, "principal_values_in_HSE06_MHz": [24.3, 19.3, 19.2], "axis_of_b_in_HSE06": "0.54 0.79 0.29", "quadrupole_coupling_eQVzz/h_MHz": {"HSE06": 0.29, "DD-PBE0": 0.3, "r²SCAN": 0.32, "PBEsol": 0.34, "PBEsol on the mesh": 0.33}, "η_in_HSE06": 0.91}], "agreement_between_methods": {"about": "Each is against HSE06. The overlap is 1 − Σ|s − s′|/Σ(|s| + |s′|) over all atoms, and is 1 where their spins are the same. The counts and the mean are over the shells above that have a principal value of 5 MHz or more in HSE06, and the mean is of the changes' sizes, in the principal value whose axis lies nearest to that of HSE06's largest.", "DD-PBE0": {"overlap_of_the_atoms'_spins": 0.99, "shells_with_the_same_sign_of_a": "8 of 8", "same_strongest_shell": true, "mean_change_in_the_largest_principal_value_percent": 2}, "r²SCAN": {"overlap_of_the_atoms'_spins": 0.97, "shells_with_the_same_sign_of_a": "8 of 8", "same_strongest_shell": true, "mean_change_in_the_largest_principal_value_percent": 7}, "PBEsol": {"overlap_of_the_atoms'_spins": 0.91, "shells_with_the_same_sign_of_a": "8 of 8", "same_strongest_shell": false, "mean_change_in_the_largest_principal_value_percent": 11}}, "host_crystal": {"space_group": "P6_3mc", "primitive_cell_Å": ["3.1839 0.0000 0.0000", "-1.5920 2.7574 0.0000", "0.0000 0.0000 5.1846"], "supercell_matrix": [[3, -1, 1], [-2, -3, 2], [1, -2, -2]], "nearest_image_Å": 12.6}, "run_times": ["a rough start in PBEsol or PBEsol+U, an HSE06 relaxation, and the couplings in HSE06 and then in the three other methods, and in PBEsol on a mesh, in VASP (155 atoms): 10,892 s on 32 vCPUs (AMD EPYC)."]}